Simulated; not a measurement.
{"formula": "N2H9InP2O8", "space_group": "Fdd2", "property": "second-order optical susceptibility", "method": {"name": "r²SCAN perturbation theory to third order, for the electrons at low frequency with the ions held", "program": "The DFT code, with our own scripts for the figures over directions", "known_error": "In our tests on 17 crystals with gaps over 1.5 eV in r²SCAN, a main entry was typically 15% from the one measured with infrared light and at worst 3 times it, in NaNO₂, and small entries were far rougher."}, "notes": ["The response has local fields but no excitons, and keeps r²SCAN's own gap, which is about 4.8 eV on its k-mesh, though a mesh can miss the band edges.", "d is half of χ⁽²⁾, in Voigt's notation with x, y and z along a, b and c. Symmetry, and Kleinman's at low frequency, gives the entries that aren't listed, and all change sign in the inverted crystal.", "A powder's d is Kurtz and Perry's root mean square over orientations, which ignores phase matching. The largest d is a size, without its sign.", "Miller's ratio is the powder's d over the cube of the mean linear susceptibility.", "The groups that contain hydrogen are held in one orientation here. In a real crystal such groups often turn or are disordered, which can average their share of the effect away.", "The remaining notes are on the crystal's structure and ground state.", "The gap in r²SCAN is typically 20 to 30% too narrow, by our tests."], "caution": "Some of these results are doubtful; see the notes after them.", "structure": {"cell": {"a": 9.055, "b": 17.662, "c": 9.842}, "sites": [["N", "16b", 0.0759, 0.101, 0], ["H", "8a", 0, 0, 0.7196], ["H", "16b", 0.0233, 0.3743, 0.5242], ["H", "16b", 0.0739, 0.0763, 0.905], ["H", "16b", 0.1606, 0.1395, -0.0059], ["H", "16b", 0.1474, 0.3107, 0.3232], ["In", "8a", 0, 0, 0.3567], ["P", "16b", 0.0339, 0.2989, 0.8758], ["O", "16b", 0.019, 0.1218, 0.3393], ["O", "16b", 0.0775, 0.2522, 0.751], ["O", "16b", 0.0806, 0.0538, 0.7248], ["O", "16b", 0.0905, 0.247, 0.4444]], "relaxed_in": "r²SCAN", "starting_structure": "a calculated one from the Materials Project"}, "values": {"powder_d_pm_per_V": 0.53, "largest_d_with_pump_and_harmonic_polarised_alike_pm_per_V": 1.03, "light_polarised_for_that_d": "along c", "d_pm_per_V": {"d33": -1.03, "d31": 0.55, "d32": -0.23}, "refractive_indices_for_light_polarised": {"along a": 1.634, "along b": 1.62, "along c": 1.616}, "miller_ratio_pm_per_V": 0.121}, "ground_state": {"method": "r²SCAN", "program": "dft", "energy_above_hull_meV_per_atom": 0, "magnetic_order": "none"}, "notes_on_the_results": {"notes": ["A vibration at Γ is imaginary, at 488i cm⁻¹, so in r²SCAN the crystal would distort, unless zero-point motion or heat holds it. The values are for the structure as it stands."]}, "run_times": {"this_property": ["r²SCAN DFPT Raman tensors and χ⁽²⁾ with their ground state (44 atoms, 9 k-points, 4×4×4 k-mesh for the density and further k-points of its own for the field's response): 55 s on 16 vCPUs (AMD EPYC)."]}}